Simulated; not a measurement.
{"material": "amorphous Ta₆₈Hf₃₂ oxide", "nominal_atomic_percent": {"Hf": 9.58, "O": 70.06, "Ta": 20.36}, "how_its_cells_were_made": "The learned potential PET-MAD-S 1.6 cooled 6 melts of about 98 atoms (starting temperature 4300 to 4500 K) at 95 to 99 K/ps, with its pressure corrected to DFT's, to 45% of their starting temperature, and then to 300 K in a few ps. VASP, in r²SCAN+rVV10 without spin, then relaxed each glass's atoms and volume at 0 K. Springs kept the hot anions from pairing. So fast a quench leaves more disorder than a real glass has, and the composition may really crystallise or unmix.", "cells": 6, "density": {"method": "The volume that VASP's r²SCAN+rVV10 gave after the learned potential's quench.", "known_error": "It was 4% from the measured density (root mean square) in 45 oxide glasses and dense films.", "g_per_cm3": 7.8}, "thermal_conductivity": {"method": "Calculated by the harmonic theory of Allen and Feldman, in r²SCAN+rVV10 without spin, by our plane-wave PAW DFT code. That relaxed each cell's atoms again at its volume, to 0.003 eV/Å, and found its force constants by perturbation theory, at 500 eV and Γ. They were interpolated to 4×4×4 wavevectors, with the long-ranged forces of the Born charges. A mode's diffusivity sums its couplings to the others by the heat flux, and we gave that sum's delta function a Gaussian's standard deviation of 1.1 meV, which is four spacings of the lower half of the modes. The modes have Bose–Einstein statistics, and the structure is frozen at every temperature. Anharmonicity, the long free paths of sound waves, any electrons' heat and a film's interfaces are left out.", "known_error": "It usually reads low, and it failed its check on films. For about 55 bulk oxide glasses at room temperature, it gave a median 0.8 of the measured value, and 0.65 to 1.1 for eight in ten. About a quarter of those were measured as diffusivities, which we multiplied by our own heat capacities. For 19 oxide and nitride films the median was 0.8 too, but that range was 0.5 to 1.6, and it predicted the changes between one laboratory's films no better than assuming none. In–Zn and In–Ga–Zn oxides read 0.45 to 0.75, and no oxide of Hf or Zr could be checked. Other temperatures are nearly unchecked, and the cold values can be much lower still, as Si₃N₄'s was at 100 K.", "numerical_tests": "In tests on three to fourteen oxide cells each, other k-points, a higher cutoff or HSE06 moved the value at 300 K by under 2%. Twice the atoms moved Al₂O₃'s by 2%, and SiO₂'s by −1 ± 8%. VASP's force constants, with our own sum, agreed within 3% in two cells.", "cautions": ["Some of these results are doubtful; see the notes after them."], "at_300_k_w_per_m_k": 0.657, "its_standard_error_over_the_cells": 0.02, "by_cell_at_300_k_w_per_m_k": {"1": 0.607, "2": 0.641, "3": 0.589, "4": 0.723, "5": 0.681, "6": 0.703}, "thermal_diffusivity_at_300_k_mm2_per_s": 0.296, "by_temperature_w_per_m_k": {"100 K": 0.342, "150 K": 0.457, "200 K": 0.544, "250 K": 0.608, "300 K": 0.657, "400 K": 0.721, "500 K": 0.759, "600 K": 0.783}, "notes_on_the_results": {"cautions": ["In cell 6, some interpolated modes away from Γ are imaginary, and are left out."]}}, "minimum_thermal_conductivity": {"method": "Cahill and Pohl's formula, for comparison, with the speeds of sound from Voigt's averages of VASP's r²SCAN+rVV10 elastic constants. For those a learned potential proposed how the ions follow a strain.", "known_error": "For about 75 oxides and nitrides, the value at 300 K was a median 1.0 times the measured one, and 0.7 to 1.6 for eight in ten. Such cells' Young's moduli average about a fifth under the measured ones, so the speeds are probably a tenth low.", "longitudinal_and_transverse_speeds_km_per_s": [4.0, 2.19], "at_300_k_w_per_m_k": 0.75, "at_high_temperature_w_per_m_k": 0.81}, "thermodynamics": {"method": "Our harmonic sums over the same r²SCAN+rVV10 modes of our DFT code, at constant volume.", "known_error": "They weren't checked against measurements. They leave out anharmonicity, expansion, the glass transition and the configurational entropy.", "heat_capacity_j_per_g_k": {"100 K": 0.125, "150 K": 0.181, "200 K": 0.225, "250 K": 0.259, "300 K": 0.284, "400 K": 0.318, "500 K": 0.337, "600 K": 0.35}, "vibrational_entropy_at_300_k_j_per_k_and_mole_of_atoms": 20.6, "zero_point_energy_mev_per_atom": 70.7}, "vibrations": {"method": "Our sums over the same harmonic r²SCAN+rVV10 modes and Allen–Feldman diffusivities of our DFT code, with the cells pooled. A participation ratio is 1 where all atoms share a mode's energy equally.", "known_error": "They weren't checked against measurements. In four cells of various glasses, VASP's wavenumbers agreed within about 5 cm⁻¹ (root mean square). So small a cell describes the lowest band poorly, and overstates a localised mode's participation ratio.", "columns": ["per cent of the modes", "their mean diffusivity in mm²/s", "per cent of the conductivity at 300 K", "their mean participation ratio at Γ", "per cent of the infrared intensity at Γ, by the Born charges of every cell"], "by_wavenumber_per_cm": {"0 to 100": [11.4, 0.478, 24.5, 0.25, 0.7], "100 to 200": [18.8, 0.313, 25.7, 0.34, 4.0], "200 to 300": [15.3, 0.251, 15.5, 0.36, 11.3], "300 to 400": [13.1, 0.255, 12.1, 0.33, 16.7], "400 to 500": [12.2, 0.217, 8.3, 0.27, 15.0], "500 to 600": [8.3, 0.227, 5.0, 0.2, 15.5], "600 to 700": [7.9, 0.237, 4.0, 0.21, 19.4], "700 to 800": [5.1, 0.281, 2.5, 0.2, 11.2], "800 to 900": [4.3, 0.319, 1.8, 0.2, 3.7], "900 to 1000": [3.3, 0.168, 0.6, 0.12, 2.2], "1000 to 1100": [0.3, 0.085, 0.0, 0.06, 0.2]}}, "dielectric_response": {"method": "Perturbation theory in r²SCAN+rVV10 by our DFT code, on a shifted 2×2×2 mesh, with the ions' part from the harmonic modes at Γ. One soft mode can dominate that part in a cell, so these are medians over every cell.", "known_error": "These weren't themselves checked against measurements. In 356 oxide cells both constants were a median 2% above those of a method in VASP, whose static constant erred by about 25% against measured oxides. That one was 1.6 to 1.8 times too high for five of nine films with much La or Zr, and only 0.4 to 0.6 of the four highest measured constants, those of Nb₂O₅, SrTa₂O₆, LaLuO₃ and a bismuth borate.", "electronic_dielectric_constant": 4.07, "static_dielectric_constant": 16.6, "mean_born_charges_e": {"Hf": 5.19, "O": -2.43, "Ta": 5.92}}, "run_times": ["r²SCAN+rVV10 relaxation, perturbation theory with a field and Allen–Feldman sums in our DFT code, 6 runs (97 to 100 atoms): 602 to 787 s each on 16 vCPUs (AMD EPYC)."]}